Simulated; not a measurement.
{"formula": "LaBiO4", "space_group": "C2/c", "property": "point defect", "of": {"defect": "Bi on La's site"}, "method": {"name": "HSE06 supercell at one k-point, with the atoms held where r²SCAN left them after a search in PBEsol, and corrected for its size", "program": "VASP 6.6.1, with our DFT code for the band gap and the permittivities, and pydefect 0.10.1 for the correction", "known_error": "This sort of defect wasn't checked systematically, but donors' levels deeper than 0.1 eV were 0.3 eV from measured ones on average, and anion vacancies' 0.5 eV."}, "notes": ["Charges from +2 to 0 were calculated, in a supercell of 60 atoms whose images lie 10.5 Å apart. There, at one mean-value k-point, away from Γ, VASP relaxed eleven defect structures with PBEsol, and then, with r²SCAN, the best at each charge that the defect held. A relaxation stops, often at its first step in the second functional, once it is predicted to gain under 4 meV more in the first or 8 meV in the second, and that gain is counted. One that runs out of steps may have up to 50 meV left. The size correction (after Kumagai and Oba) uses a static permittivity of 14 to 22 by axis.", "Only the nearest neighbours are listed, so longer bonds may be left out.", "The remaining notes are on the crystal's structure and ground state.", "The gap in r²SCAN is typically 20 to 30% too narrow, by our tests."], "caution": "Some of these results are doubtful; see the notes after them.", "structure": {"cell": {"a": 7.433, "b": 11.575, "c": 5.333, "beta": 128.98}, "sites": [["La", "4e", 0, 0.139, 0.25], ["Bi", "4e", 0, 0.5952, 0.25], ["O", "8f", 0.159, 0.2882, 0.6624], ["O", "8f", 0.2306, 0.4706, 0.2215]], "relaxed_in": "r²SCAN", "starting_structure": "a calculated one from the Open Quantum Materials Database"}, "values": {"host_band_gap_eV": 2.45, "stable_charges": [2, 1, 0], "further_charges_may_be_stable": true, "transition_levels": [{"charges": "+2/+1", "above_valence_band_eV": 0.79, "below_conduction_band_eV": 1.66}, {"charges": "+1/0", "above_valence_band_eV": 0.88, "below_conduction_band_eV": 1.57}]}, "ground_state": {"method": "r²SCAN", "program": "our DFT code", "energy_above_hull_meV_per_atom": 18, "magnetic_order": "none"}, "notes_on_the_results": {"notes": ["VASP then ran HSE06 on three of the defect's structures and on the perfect cell, with the atoms held. Those are the states that were stable in r²SCAN or might become so, and the hybrid hasn't tested any other charge. The valence-band top is the perfect cell's highest level, moved by r²SCAN's step from its k-point to the true top, and the gap of 2.5 eV is HSE06's by our DFT code. These values leave out spin–orbit coupling, which widens the ground state's gap by 0.03 eV.", "As the Fermi level rises through the gap, the defect's charge goes from +2 to +1, then 0. (+2/+1) lies 0.79 eV above the valence-band top and 1.66 eV below the conduction-band bottom. (+1/0) lies 0.88 eV above the valence-band top and 1.57 eV below the conduction-band bottom. No negative state was found to be stable in the gap.", "Counting from the valence-band top, the study from r²SCAN's energies, in the same gap, has (+2/+1) at 0.97 eV; (+1/0) at 1.14 eV.", "At a charge of +2, it has 7 O at 2.16 to 2.91 Å, where La had 8 O at 2.42 to 2.73 Å (of which 1 O is now 2.93 Å away). At a charge of +1, with one unpaired electron and 74% of the atoms' spin on four O and one Bi, it has 8 O at 2.23 to 2.90 Å, where La had 8 O at 2.42 to 2.73 Å. At a charge of 0, it has 8 O at 2.29 to 2.89 Å, where La had 8 O at 2.42 to 2.73 Å.", "No run was made at a negative charge, since the search stops where PBEsol shows no level of the defect's own for more electrons, so such a state isn't ruled out.", "The charge +1 is stable by only 0.04 eV, which is within this method's error, so it may not be stable at all. In such a compound of Bi, HSE06's gap may be too wide as well as too narrow, and the levels' depths err with it.", "The remaining notes are on the crystal's structure and ground state.", "The crystal lies 18 meV per atom above another structure of this formula, one from our own calculations in space group P2_1/c."]}, "run_times": {"this_property": ["Our DFT code, r²SCAN single point (12 atoms, 48 k-points): 10 s on 4 vCPUs (AMD EPYC).", "Our DFT code, HSE06 single point with band energies (12 atoms, 90 k-points, bands at 1 k-point): 98 s on 16 vCPUs (AMD EPYC).", "Our DFT code, r²SCAN single point with band energies (12 atoms, 128 k-points, bands at 4 k-points): 13 s on 4 vCPUs (AMD EPYC).", "Our DFT code, r²SCAN DFPT Γ-point phonons, permittivity and Born charges with their ground state (12 atoms, 90 k-points, further k-points of its own for the field's response): 91 s on 16 vCPUs (AMD EPYC).", "pydefect, finite-size charge corrections, 10 runs: 2 to 4 s each on 4 vCPUs (AMD EPYC), summing to 29 s.", "Its runs, timed or not, include those on the perfect crystal, and the semilocal search for the defect's structures."]}}